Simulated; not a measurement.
{"formula": "CaHgSi", "space_group": "Cmcm", "property": "electric field gradients and quadrupole couplings", "method": {"name": "r²SCAN", "program": "dft", "known_error": "These runs use's own PAW data, which differ from the ground state's."}, "notes": ["The gradients are for atoms at rest. Vzz is the tensor's principal value of largest size. A coupling is the size of eQVzz/h, for the isotope's tabulated quadrupole moment Q (Stone, IAEA, INDC(NDS)-0833, 2021).", "Spin–orbit coupling is left out, which can move the gradients at and beside Hg. In our tests it moved some heavy elements' by next to nothing, and Bi's in Bi₂Se₃ by over half.", "We haven't compared a gradient at Hg with measurement, so the known error doesn't cover it."], "caution": "Some of these results are doubtful; see the notes after them.", "values": {"sites": {"Ca": {"Vzz_1e21_V_per_m2": -0.8, "asymmetry": 0.29, "isotope": "43Ca", "quadrupole_coupling_size_MHz": 0.786, "highest_NQR_line_MHz": 0.167}, "Hg": {"Vzz_1e21_V_per_m2": -11.8, "asymmetry": 0.81, "Vzz_axis": "along b (along its bonds to Ca and Si)", "isotope": "201Hg", "quadrupole_coupling_size_MHz": 111, "highest_NQR_line_MHz": 61.0}, "Si": {"Vzz_1e21_V_per_m2": -3.41, "asymmetry": 0.2}}}, "structure": {"cell": {"a": 4.409, "b": 16.4, "c": 3.858}, "sites": [["Ca", "4c", 0, 0.0989, 0.25], ["Hg", "4c", 0, 0.288, 0.25], ["Si", "4c", 0, 0.4576, 0.25]], "relaxed_in": "r²SCAN", "starting_structure": "a calculated one from the Alexandria database"}, "ground_state": {"method": "r²SCAN", "program": "dft", "energy_above_hull_meV_per_atom": 15, "magnetic_order": "none"}, "notes_on_the_results": {"notes": ["At Ca and Si, a coarser mesh of k-points may change the gradient by up to a quarter, or by 0.04 × 10²¹ V/m² where it is small.", "Where the asymmetry is near 1, Vzz's sign and axis say little.", "The remaining notes are on the crystal's structure and ground state.", "Learned potentials relaxed some other structures of this formula and put them higher, and DFT didn't calculate them, so one may still be lower."]}, "run_times": {"this_property": ["r²SCAN single point with electric field gradients (6 atoms, 2,750 k-points): 97 s on 4 vCPUs (Intel Xeon).", "r²SCAN single point with electric field gradients on a coarser k-mesh as a check (6 atoms, 1,404 k-points): 27 s on 4 vCPUs (Intel Xeon).", "Together these used 8.3 vCPU-minutes."]}}